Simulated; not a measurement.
{"formula": "Ba3Sc2NpO9", "space_group": "P-3m1", "property": "effective masses", "method": {"name": "r²SCAN without spin–orbit coupling or phonons, as the bare bands' conductivity masses, averaged over each edge's carriers at 300 K", "program": "The DFT code and BoltzTraP2 26.3.1"}, "notes": ["A carrier's mass is the harmonic mean over directions.", "The distance to the next band is the least at one k-point, among the states within 0.1 eV of the edge.", "A density-of-states mass is that of one band with both spins which would hold as many carriers.", "The moments are held in their order, which a real crystal may have lost at 300 K. Another order, even of nearly the same energy, can halve or double a heavy mass.", "Values are capped at 50 mₑ. A heavier mass is only rough, and the interpolation's noise can make it far too light.", "In reality an actinide's 5f bands are much changed by spin–orbit coupling and by correlation, which are left out, so the figures for any edge that is made of them are only a rough guide.", "The remaining notes are on the crystal's structure and ground state.", "A partly filled 5f shell has several states in r²SCAN, and a calculation can end in one that is up to 0.1 eV per atom above the lowest, with another gap and another ranking of the magnetic orders.", "The ground state's moments on neptunium are the spins alone, without the orbital moments that spin–orbit coupling brings. The real moments on neptunium, and their order, may be quite different, or they may vanish.", "r²SCAN puts the filled 5f levels of neptunium too high and the empty ones too low, so the real gap may be much wider than r²SCAN's, as it was by 1.5 to 2 eV in our tests of three dioxides.", "With spin–orbit coupling a gap in r²SCAN is usually too narrow, so it needn't be nearer the real one than the gap without.", "r²SCAN can choose the wrong magnetic order, or give one to a crystal that really has none."], "caution": "Some of these results are doubtful; see the notes after them.", "values": {"electron_mass_mₑ": 23, "electron_masses_by_direction_mₑ": {"in the ab plane": 19, "along c": 39}, "electron_density_of_states_mass_mₑ": 20, "effective_density_of_conduction_states_at_300_K_per_cm3": 2.3e+21, "conduction_bottom_at": "A", "distance_to_the_next_conduction_band_of_its_spin_eV": 0.0, "distance_to_the_conduction_bottom_of_the_other_spin_eV": 0.08, "hole_mass_mₑ": "over 50", "hole_masses_by_direction_mₑ": {"in the ab plane": "over 50", "along c": "over 50"}, "hole_density_of_states_mass_mₑ": 22, "effective_density_of_valence_states_at_300_K_per_cm3": 2.6e+21, "valence_top_at": "K", "distance_to_the_next_valence_band_of_its_spin_eV": 0.24, "distance_to_the_valence_top_of_the_other_spin_eV": 0.23}, "structure": {"cell": {"a": 5.929, "c": 7.306}, "sites": [["Ba", "1a", 0, 0, 0], ["Ba", "2d", "1/3", "2/3", 0.3177], ["Sc", "2d", "1/3", "2/3", 0.8489], ["Np", "1b", 0, 0, 0.5], ["O", "3e", 0.5, 0, 0], ["O", "6i", 0.1641, 0.8359, 0.6629]], "relaxed_in": "r²SCAN", "starting_structure": "a calculated one from the Alexandria database"}, "ground_state": {"method": "r²SCAN", "program": "dft", "energy_above_hull_meV_per_atom": 0, "magnetic_order": "ferromagnetic", "kind_of_order_is_decided_in_this_method": false}, "notes_on_the_results": {"notes": ["Two bands of one spin meet at the conduction bottom, to within 5 meV.", "Holes, whose edge lies at K: 1300 mₑ in the ab plane and 73 along c, with a harmonic mean of 200. Their density-of-states mass, that of one band with both spins which would hold as many carriers as all their valleys do, is 22.0 mₑ. At the edge's own wavevector, the next band of its spin lies 0.53 eV lower. Among the states within 0.1 eV of the edge, that vertical distance falls to about 0.24 eV. The other spin's edge lies about 0.23 eV lower.", "HSE06 puts the valence top at A, so the holes' masses may differ from these.", "The remaining notes are on the crystal's structure and ground state.", "The magnetic order is undecided, since the lowest states are too close to rank with confidence."], "on_the_method": {"known_error": "We have no test on magnets or on bands as narrow as its electrons' and holes', whose masses depend strongly on the functional, and whose real carriers often hop as small polarons."}}, "run_times": {"this_property": ["r²SCAN single point with band energies, 5 runs (15 atoms, 288 k-points, spin-polarised): from 18 s (bands at 4 k-points) to 80 s (bands at 224 k-points) on 16 vCPUs (Intel Xeon), summing to 3.9 min.", "BoltzTraP2, band interpolation and Boltzmann transport (15 atoms, 14 bands, 226 irreducible k-points): 7 s on 4 vCPUs (AMD EPYC).", "Together these used 63 vCPU-minutes."]}}